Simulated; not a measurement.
{"formula": "Rh2HfIn", "space_group": "I4/mmm", "property": "optical response and colour of a metal", "method": {"name": "r²SCAN", "program": "dft", "known_error": "In our tests on 21 metals, its reflectance near 633 nm missed the measured one by 4 percentage points in the median, but by 19 to 28 in copper, TiN and AuAl₂, and in an earlier test by 38 in VN."}, "notes": ["The spectrum is that of independent particles, without local fields or spin–orbit coupling. The free electrons' damping isn't calculated, but taken as 0.1 eV. The transitions between bands are smeared by 0.1 eV, and their lifetimes, which would smooth peaks and dips, are left out.", "A reflectance is a flat surface's at normal incidence, and the colour is that of its mirror reflection in daylight. They and ε are means over polarisations. The film is free-standing and has that mean ε, and the sunlight is AM1.5G. The sphere is far smaller than the wavelength, and a value for a range is a mean over photon energy. The dip is the lowest clear local minimum from 390 to 750 nm, and its place is only rough.", "The lowest plasmon is taken as the first energy at which ε₁ rises through zero with an ε₂ under 2, or under 5 if that zero is sharp. The strongest peak of energy loss can lie far higher. Over 8 eV ε₁ often grazes zero, so the plasmon can be many eV wide, and another zero could have counted. Its energy hasn't been tested against measurement."], "caution": "Some of these results are doubtful; see the notes after them.", "structure": {"cell": {"a": 4.354, "c": 7.016}, "sites": [["Rh", "4d", 0, 0.5, 0.25], ["Hf", "2a", 0, 0, 0], ["In", "2b", 0, 0, 0.5]], "relaxed_in": "r²SCAN", "starting_structure": "a calculated one from the Open Quantum Materials Database"}, "values": {"unscreened_plasma_energy_of_free_electrons_eV": 4.74, "least_unscreened_plasma_energy_over_polarisations_eV": 2.2, "polarisation_of_plasmon_and_onset": "along c", "lowest_plasmon_eV": 13.88, "interband_onset_eV": null, "reflectance_percent": {"450 nm": 45, "550 nm": 45, "633 nm": 51, "650 nm": 53}, "permittivity_at_633_nm": {"ε1": 6.0, "ε2": 19}, "dip_in_reflectance": {"wavelength_nm": 480, "reflectance_percent": 43}, "interband_ε2": {"0.5 eV": 17, "0.75 eV": 14, "1 eV": 16, "1.25 eV": 18, "1.5 eV": 17, "2 eV": 19, "3 eV": 14, "5 eV": 12}, "colour_CIELAB": {"L*": 73, "a*": 3, "b*": 1, "C*": 3}, "sunlight_absorbed_by_an_opaque_piece_percent": 45, "daylight_through_a_10_nm_film_percent": 26, "width_of_hyperbolic_range_eV": 0.0, "absorption_of_a_small_sphere_in_water_um2_per_um3": {"400 to 700 nm": 14, "700 to 1350 nm": 4.2}, "mean_interband_ε2_from_800_to_2500_nm": 16}, "ground_state": {"method": "r²SCAN", "program": "dft", "energy_above_hull_meV_per_atom": 0, "magnetic_order": "none"}, "notes_on_the_results": {"notes": ["The free electrons' plasma energy is 4.74 eV (2.2 across c and 7.6 along c). The plasmon is given for light polarised along c, where the crystal conducts best. That polarisation's ε₁ first rises through zero at 2.05 eV, but with an ε₂ of 5.3 that is too damped to count as a plasmon. The lowest zero that is sharp, or has little loss, is the plasmon at 13.88 eV.", "Up to 8 eV, the mean ε₂ of the transitions between bands has local peaks of 19 at 1.9 eV and 17 at 4.7 eV. For light polarised along c, the ε₂ of the transitions between bands is already over 1 at 0.3 eV, the lowest energy that is looked at, so no onset is given. A clear window, in which it stays under 1 just above the plasmon, is looked for only where the plasmon lies under 5 eV.", "At 633 nm, by axis, ε is 10 + 26i across c and −2.3 + 5.3i along c. Depending on the polarisation, it reflects 54% across c and 44% along c, a contrast of 10 points.", "Between 0.5 and 5 eV, a small sphere of it in water absorbs with its most prominent peak at 1.95 eV, where its cross-section for each volume is 17 μm² per μm³ and ε is −2.6 + 5.3i for the polarisation that absorbs most. By 5 eV that cross-section has risen further, to 41. The sphere's plasmon needs ε₁ near −3.5 and a small ε₂.", "From 0.35 eV to 2.05 eV, ε₁ is negative for one polarisation and positive for another, and that is the widest of several such stretches. But to count as hyperbolic it has to be larger in size than ε₂ in both, and no such range is 0.05 eV wide. Within that stretch it comes nearest at 0.80 eV, where ε is 20 + 21i across c and −72 + 15i along c.", "Its free electrons move almost only along one direction. Such a metal often opens a gap by a Peierls distortion, which needs a larger cell or less symmetry than the relaxation allows."]}, "run_times": {"this_property": ["r²SCAN single point with independent-particle optics (4 atoms, 864 k-points, 36 empty bands, k·p interpolation between the k-points): 3.3 min on 4 vCPUs (AMD EPYC)."]}}